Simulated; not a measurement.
{"formula": "LiScAs2O7", "space_group": "C2", "property": "spin–orbit splittings at the band edges", "method": {"name": "r²SCAN with spin–orbit coupling", "program": "dft", "known_error": "In our tests on 11 semiconductors with no atom heavier than tellurium, r²SCAN's split-off energies were typically 5% under the measured ones (in Carrier and Wei, arXiv:cond-mat/0403409), while its gaps are usually too narrow, and its spin splittings have had only one test against measurement (Sakano et al., arXiv:1205.3005)."}, "notes": ["The bands, and so the gap, were made self-consistent with spin–orbit coupling, with no atom moved.", "Coordinates of k are in the reciprocal axes of the conventional cell.", "The remaining notes are on the crystal's structure and ground state.", "The gap in r²SCAN is typically 20 to 30% too narrow, by our tests."], "values": {"r²SCAN_gap_without_the_coupling_eV": 4.65, "r²SCAN_gap_with_the_coupling_eV": 4.65, "valence_top_at": "zone-boundary point k = (0, 0, 0.5)", "conduction_bottom_at": "Γ", "valence_spin_splitting_meV": 0, "valence_spin_splitting_coefficient_α_eV_Å": "under 0.05", "conduction_spin_splitting_meV": 0, "conduction_spin_splitting_coefficient_α_eV_Å": "under 0.05"}, "structure": {"cell": {"a": 6.794, "b": 8.557, "c": 4.857, "beta": 103.97}, "sites": [["Li", "2a", 0, 0, 0], ["Sc", "2a", 0, 0.3798, 0], ["As", "4c", 0.2161, 0.7141, 0.409], ["O", "2b", 0, 0.7861, 0.5], ["O", "4c", 0.1116, 0.1957, 0.2814], ["O", "4c", 0.1755, 0.5415, 0.2506], ["O", "4c", 0.2475, 0.857, 0.1872]], "relaxed_in": "r²SCAN", "starting_structure": "a calculated one from the Materials Project"}, "ground_state": {"method": "r²SCAN", "program": "dft", "energy_above_hull_meV_per_atom": 0, "magnetic_order": "none"}, "notes_on_the_results": {"notes": ["Without the coupling, neither edge is a threefold level that lies clear of the other bands, so no split-off energy is given.", "Spins at the valence edge: the band's two branches lie within 1 meV of each other. Near the zone-boundary point k = (0, 0, 0.5) they have no splitting that is linear in k, or one with a coefficient under 0.05 eV Å. The fit gives about 0.011, which is too small to be resolved here.", "Spins at the conduction edge: the band's two branches lie within 1 meV of each other. Near Γ they have no splitting that is linear in k, or one with a coefficient under 0.05 eV Å. The fit gives about 0.005, which is too small to be resolved here."]}, "run_times": {"this_property": ["r²SCAN+SOC single point with band energies (11 atoms, 75 k-points, with a search for the band edges over many further k-points): 19 s on 16 vCPUs (AMD EPYC)."]}}